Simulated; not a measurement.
{"formula": "MnO2", "space_group": "P4_2/mnm", "property": "effective masses", "method": {"name": "r²SCAN+U without spin–orbit coupling or phonons, as the bare bands' conductivity masses, averaged over each edge's carriers at 300 K", "program": "The DFT code and BoltzTraP2 26.3.1", "known_error": "We have no test on magnets, whose masses depend strongly on the functional and the U."}, "notes": ["A carrier's mass is the harmonic mean over directions.", "The distance to the next band is the least at one k-point, among the states within 0.1 eV of the edge.", "The moments are held in their order, which a real crystal may have lost at 300 K. Another order, even of nearly the same energy, can halve or double a heavy mass.", "These masses can depend strongly on the U, and with the same U two codes differed by a quarter in one of our tests. Real carriers in such a crystal may hop as small polarons, which are left out.", "The remaining notes are on the crystal's structure and ground state.", "In our tests on oxides, the gap in r²SCAN with a U missed measured ones by 0.5 eV on average, and was about as often too wide as too narrow.", "r²SCAN+U can choose the wrong magnetic order, or give one to a crystal that really has none."], "caution": "Some of these results are doubtful; see the notes after them.", "values": {"electron_mass_mₑ": 0.4, "electron_masses_by_direction_mₑ": {"in the ab plane": 0.29, "along c": 1.7}, "electron_density_of_states_mass_mₑ": 0.58, "effective_density_of_conduction_states_at_300_K_per_cm3": 1.1e+19, "conduction_bottom_at": "Γ", "distance_to_the_next_conduction_band_of_its_spin_eV": 0.86, "hole_mass_mₑ": 2.1, "hole_masses_by_direction_mₑ": {"in the ab plane": 2.1, "along c": 2.1}, "hole_density_of_states_mass_mₑ": 2.6, "effective_density_of_valence_states_at_300_K_per_cm3": 1e+20, "valence_top_at": "Γ", "distance_to_the_next_valence_band_of_its_spin_eV": 0.45}, "structure": {"cell": {"a": 4.387, "c": 2.879}, "sites": [["Mn", "2a", 0, 0, 0], ["O", "4f", 0.3052, 0.3052, 0]], "relaxed_in": "r²SCAN+U (U = 1.7 eV on Mn)", "starting_structure": "a measured one from the Crystallography Open Database"}, "ground_state": {"method": "r²SCAN+U", "program": "dft", "energy_above_hull_meV_per_atom": 0, "magnetic_order": "antiferromagnetic"}, "notes_on_the_results": {"notes": ["The gap of these bands, 0.72 eV, is well under HSE06's, 1.76, but HSE06 can overstate the gaps of such compounds, so either may be the nearer."]}, "run_times": {"this_property": ["r²SCAN+U single point with band energies, 5 runs (6 atoms, 1,024 k-points, spin-polarised): from 6 s (bands at 160 k-points) to 15 s (bands at 276 k-points) on 16 vCPUs (AMD EPYC), summing to 40 s.", "BoltzTraP2, band interpolation and Boltzmann transport (6 atoms, 4 bands, 662 irreducible k-points): 9 s on 4 vCPUs (AMD EPYC).", "Together these used 11 vCPU-minutes."]}}